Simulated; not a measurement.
{"formula": "LiAlH4", "space_group": "P2_1/c", "property": "Seebeck coefficient against doping and temperature", "of": {"carriers": "holes"}, "method": {"name": "Boltzmann equation at a constant relaxation time, on HSE06's bands with spin–orbit coupling, as our own script fitted them to its levels and r²SCAN's", "program": "The DFT code and BoltzTraP2 26.3.1", "known_error": "In our only tests with gaps over 1 eV in r²SCAN, on three oxides and TiCoSb, whose gaps reach 2.2 eV, it fell short of all 14 measured coefficients, typically by a third."}, "notes": ["BoltzTraP2 interpolated the bands from 469 k-points that symmetry leaves distinct, and misses further points near the edges by about 2 meV.", "Each mass is that of one parabolic band with as many holes and the same conductivity or Seebeck coefficient.", "The values without an axis are for grains of all orientations side by side. In so low a symmetry the axes are the conductivity's principal ones, which are found anew at each doping and temperature.", "While one sign of carrier conducts, the coefficient depends on how the relaxation time changes with energy, and not on its length. The second set of values has scattering in proportion to the density of states, which in doped crystals missed measurements by more, nearly always falling short, and sometimes had the wrong sign.", "The highest power factor is sought among the dopings of 10¹⁷ to 10²¹ per cm³ that give the coefficient the carriers' own sign, and leave the Fermi level within 0.5 eV of the gap.", "Doping only moves the Fermi level in the static crystal's bands, which is crude at 10²¹ per cm³. Phonon drag and polarons are left out, and whether the crystal can be so doped or so heated isn't calculated.", "The remaining notes are on the crystal's structure and ground state.", "A real form can lie above another if it is made at high pressure or temperature. DFT can also misrank two forms, as r²SCAN puts rutile above anatase, and hcp Co above bcc.", "The gap in r²SCAN is typically 20 to 30% too narrow, by our tests."], "caution": "The crystal's structure or ground state is in some doubt; see the notes after the results.", "structure": {"cell": {"a": 4.81, "b": 7.787, "c": 7.768, "beta": 112.1}, "sites": [["Li", "4e", 0.0745, 0.0357, 0.3263], ["Al", "4e", 0.3586, 0.7017, 0.5684], ["H", "4e", 0.1424, 0.6287, 0.0222], ["H", "4e", 0.2571, 0.5817, 0.3857], ["H", "4e", 0.2982, 0.2365, 0.373], ["H", "4e", 0.3217, 0.599, 0.7391]], "relaxed_in": "r²SCAN", "starting_structure": "a measured one, of the deuterated compound, from the Crystallography Open Database"}, "values": {"net_doping_per_cm3": [1e+18, 1e+19, 1e+20, 1e+21], "seebeck_coefficient_microvolt_per_K": {"300 K": [564, 367, 180, 49], "600 K": [652, 454, 259, 90], "900 K": [700, 502, 305, 124]}, "seebeck_coefficient_with_scattering_by_density_of_states_microvolt_per_K": {"300 K": [513, 317, 137, 29], "600 K": [602, 404, 212, 54], "900 K": [649, 451, 256, 77]}, "seebeck_coefficient_by_axis_microvolt_per_K": {"best conducting": {"300 K": [564, 366, 179, 51], "600 K": [652, 454, 259, 93], "900 K": [702, 504, 308, 127]}, "second": {"300 K": [566, 369, 182, 54], "600 K": [657, 459, 264, 92], "900 K": [703, 505, 308, 122]}, "third": {"300 K": [563, 365, 177, 29], "600 K": [639, 441, 245, 67], "900 K": [684, 486, 290, 113]}}, "conductivity_over_relaxation_time_1e18_per_ohm_m_s": {"300 K": [0.028, 0.28, 2.8, 24], "600 K": [0.026, 0.26, 2.6, 23], "900 K": [0.024, 0.24, 2.3, 20]}, "conductivity_over_relaxation_time_by_axis_1e18_per_ohm_m_s": {"best conducting": {"300 K": [0.042, 0.42, 4.1, 35], "600 K": [0.039, 0.39, 3.8, 34], "900 K": [0.035, 0.35, 3.5, 31]}, "second": {"300 K": [0.029, 0.29, 2.9, 28], "600 K": [0.028, 0.28, 2.8, 26], "900 K": [0.026, 0.26, 2.6, 23]}, "third": {"300 K": [0.013, 0.13, 1.3, 9.4], "600 K": [0.012, 0.12, 1.1, 8.3], "900 K": [0.0099, 0.099, 0.96, 7.4]}}, "fermi_level_below_the_valence_band_top_eV": {"300 K": [-0.11, -0.04, 0.03, 0.19], "600 K": [-0.27, -0.15, -0.02, 0.18], "900 K": [-0.45, -0.27, -0.09, 0.16]}, "conductivity_mass_in_electron_masses": {"300 K": [1.0, 1.0, 1.0, 1.2], "600 K": [1.1, 1.1, 1.1, 1.2], "900 K": [1.2, 1.2, 1.2, 1.4]}, "seebeck_mass_in_electron_masses": {"300 K": [1.7, 1.7, 1.7, 1.7], "600 K": [1.7, 1.7, 1.7, 1.6], "900 K": [1.7, 1.7, 1.6, 1.6]}, "highest_power_factor_over_relaxation_time_1e10_W_per_m_K2_s": {"300 K": 9.4, "600 K": 23, "900 K": 34}, "doping_at_that_power_factor_per_cm3": {"300 K": 2e+20, "600 K": 4e+20, "900 K": 6e+20}, "seebeck_coefficient_at_that_power_factor_microvolt_per_K": {"300 K": 136, "600 K": 154, "900 K": 166}, "gap_of_these_bands_eV": 5.73}, "ground_state": {"method": "r²SCAN", "program": "dft", "energy_above_hull_meV_per_atom": 28, "magnetic_order": "none"}, "notes_on_the_results": {"notes": ["The bands are r²SCAN's, corrected by a fit to HSE06's own levels at 59 k-points. Near the edges the fit misses a point that is left out of it by about 2 meV, on average.", "The bands have a gap of 5.73 eV, against a gap of 5.14 eV in r²SCAN with spin–orbit coupling.", "Within 0.3 eV of their top, the valence bands have maxima at a point near k = (0.21, 0, −0.08) (2 valleys). Here k is in the reciprocal axes of the conventional cell. Valleys with a barrier of under 15 meV between them count as one.", "The remaining notes are on the crystal's structure and ground state.", "The crystal lies 28 meV per atom above another structure of this formula, one from our own calculations in space group P2_1/c too but with its atoms arranged differently."]}, "run_times": {"this_property": ["r²SCAN+SOC single point with band energies, 8 runs (24 atoms, 45 k-points): from 5 s (bands at 7 k-points) to 72 s (bands at 239 k-points) on 16 vCPUs, summing to 2.7 min.", "Gaussian-process model of a hybrid's correction to the bands, 3 runs: 1 to 2 s each on 4 vCPUs (AMD EPYC), summing to 5 s.", "HSE06+SOC single point with band energies, 2 runs (24 atoms, 24 k-points, light settings): 94 s (bands at 20 k-points) and 2.4 min (bands at 28 k-points) on 16 vCPUs (Intel Xeon).", "BoltzTraP2, band interpolation and Boltzmann transport (24 atoms, 12 bands, 469 irreducible k-points): 17 s on 4 vCPUs (AMD EPYC).", "BoltzTraP2, band interpolation and search for valleys (24 atoms, 12 bands, 469 irreducible k-points): 13 s on 4 vCPUs (AMD EPYC).", "Together these used 1.8 vCPU-hours."]}}